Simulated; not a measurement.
{"formula": "AgTeO4", "space_group": "P2_1/c", "property": "electronic permittivity and Born charges", "method": {"name": "HSE06 perturbation theory, with the ions held, on the structure from r²SCAN, in its magnetic order", "program": "dft", "known_error": "In our tests of HSE06 on 15 magnetic insulators, beside four in which it gave no value or didn't finish, the electronic permittivity was typically 6% from the measured one, and no crystal's mean error was much over 10%, except in two compounds of Eu, whose values were 20 and 51% too high, but no tested crystal had a moment on a 4d or 5d metal."}, "notes": ["The indices and the reflectance, at normal incidence, hold well below the gap and above the vibrations, and the polarisability is by Clausius and Mossotti's relation. A single permittivity is a mean over directions, and the single index and the reflectance follow from the mean electronic permittivity. The principal indices are listed lowest first, and the birefringence is their spread.", "Tensors have x along a and y in the plane of a and b, and a Born tensor is that of the atom at its site's listed position, with a row for each direction of the field. An element's sites are numbered in the structure's order.", "The structure's stability wasn't tested in HSE06.", "The values leave out spin–orbit coupling.", "The remaining notes are on the crystal's structure and ground state.", "r²SCAN can choose the wrong magnetic order, or give one to a crystal that really has none."], "caution": "Some of these results are doubtful; see the notes after them.", "values": {"electronic_permittivity": 6.1, "refractive_index": 2.47, "principal_refractive_indices": [2.239, 2.513, 2.642], "birefringence": 0.403, "reflectance_below_the_gap": 0.18, "electronic_polarisability_Å3_per_formula_unit": 10.7, "electronic_permittivity_tensor": [[5.08, 0, 0.36], [0, 6.32, 0], [0.36, 0, 6.91]], "born_charges_e": [{"site": "Ag", "mean": 2.52, "tensor": [[2.23, 0.84, 0.43], [1.12, 2.65, 0.52], [0.13, 0.04, 2.69]]}, {"site": "Te", "mean": 6.08, "tensor": [[5.81, -0.8, 0.03], [0.92, 5.8, -1.32], [0.86, -0.38, 6.63]]}, {"site": "O1", "mean": -1.98, "tensor": [[-2.16, 0.6, -0.55], [0.5, -1.76, -0.23], [-0.58, -0.15, -2.01]]}, {"site": "O2", "mean": -2.32, "tensor": [[-1.86, 0.35, 0.31], [0.31, -2.47, -1.12], [0.09, -1.08, -2.65]]}]}, "structure": {"cell": {"a": 5.679, "b": 4.829, "c": 5.393, "beta": 105.21}, "sites": [["Ag", "2a", 0, 0, 0], ["Te", "2d", 0.5, 0, 0.5], ["O", "4e", 0.1785, 0.1429, 0.3744], ["O", "4e", 0.3863, 0.6896, 0.2687]], "relaxed_in": "r²SCAN", "starting_structure": "a guess, made by putting other elements into another crystal's structure, and relaxing or resizing it with learned potentials"}, "ground_state": {"method": "r²SCAN", "program": "dft", "energy_above_hull_meV_per_atom": 0, "magnetic_order": "antiferromagnetic"}, "notes_on_the_results": {"notes": ["Where the gap without exact exchange is narrow or closed, as it is here, HSE06's electronic permittivity can be far off.", "The remaining notes are on the crystal's structure and ground state.", "Learned potentials relaxed some other structures of this formula and put them higher, and DFT didn't calculate them, so one may still be lower.", "Without a U, the gap in r²SCAN of a compound with moments on an open d shell can be several times too narrow."]}, "run_times": {"this_property": ["HSE06 single point (24 atoms, 32 k-points, spin-polarised): 43 s on 16 vCPUs (AMD EPYC).", "HSE06 DFPT permittivity and Born charges with their ground state (24 atoms, 32 k-points, further k-points of its own for the field's response, spin-polarised): 10 min on 32 vCPUs (AMD EPYC).", "Together these used 5.7 vCPU-hours."]}}